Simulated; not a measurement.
{"material": "amorphous Ti₆₀Ta₂₀Zr₂₀", "nominal_atomic_percent": {"Ta": 20.0, "Ti": 60.0, "Zr": 20.0}, "how_its_cells_were_made": "The learned potential PET-MAD-S 1.6 cooled 6 melts of about 100 atoms (starting temperature 1800 to 2000 K) at 16 to 130 K/ps, with its pressure corrected to DFT's, to 45% of their starting temperature, and then to 300 K in a few ps. VASP, in r²SCAN at one k-point, without spin, then relaxed each glass's atoms and volume at 0 K. So fast a quench leaves more disorder than a real glass has, and the composition may really crystallise or unmix.", "cell": "Number 1 of 3. One cell's values scatter about the glass's.", "atoms_in_the_cell": {"Ta": 20, "Ti": 60, "Zr": 20}, "structure": {"method": "A learned potential's quench, relaxed in r²SCAN by VASP.", "cubic_cell_side_angstrom": 12.316, "positions_angstrom": {"Ta": [[0.34, 4.5, 11.72], [2.54, 5.73, 9.97], [4.38, 5.92, 12.18], [11.39, 10.17, 7.28], [10.22, 5.66, 10.88], [7.19, 1.43, 7.47], [2.79, 10.12, 3.35], [3.92, 12.27, 5.37], [8.67, 1.89, 1.36], [9.3, 11.96, 7.33], [10.22, 8.35, 2.95], [7.04, 3.73, 3.07], [6.23, 7.95, 12.04], [4.85, 4.91, 4.82], [4.55, 3.77, 10.19], [0.71, 8.92, 1.05], [3.43, 0.62, 2.6], [6.2, 3.52, 0.26], [7.32, 11.25, 9.18], [9.98, 10.42, 9.84]], "Ti": [[10.17, 2.23, 6.87], [3.57, 7.83, 7.75], [0.68, 4.66, 2.44], [6.85, 3.09, 9.57], [2.33, 12.17, 9.96], [8.87, 3.34, 11.45], [7.37, 5.62, 10.82], [4.13, 11.08, 7.98], [6.97, 0.83, 11.71], [7.51, 9.15, 4.83], [8.66, 9.21, 7.37], [6.01, 8.93, 8.18], [0.89, 1.35, 11.92], [8.21, 10.61, 11.92], [12.2, 10.14, 3.66], [2.97, 5.01, 7.25], [10.94, 5.77, 3.76], [5.85, 7.12, 6.07], [10.51, 0.49, 12.01], [11.55, 0.29, 5.79], [1.31, 0.19, 4.2], [5.08, 0.87, 9.59], [9.82, 8.24, 11.99], [5.57, 2.12, 4.75], [11.35, 2.84, 10.11], [11.4, 6.54, 1.1], [1.23, 5.31, 5.11], [1.37, 9.99, 8.8], [1.77, 6.58, 0.35], [2.75, 10.84, 0.05], [5.22, 6.73, 9.64], [0.64, 3.16, 7.12], [7.7, 8.62, 1.9], [3.1, 5.97, 2.76], [0.71, 7.51, 3.48], [6.09, 1.18, 2.11], [5.67, 4.83, 7.68], [4.33, 3.46, 2.45], [8.01, 8.45, 10.04], [9.02, 1.12, 9.73], [6.61, 11.36, 6.34], [9.63, 3.53, 3.57], [0.1, 10.61, 11.16], [3.09, 7.52, 4.95], [5.67, 11.09, 3.69], [10.77, 7.99, 5.57], [9.23, 3.94, 8.78], [4.62, 9.57, 5.75], [5.89, 6.0, 2.13], [1.25, 2.23, 2.18], [1.86, 0.53, 7.15], [0.92, 11.62, 1.54], [2.78, 3.76, 0.19], [0.07, 7.63, 10.78], [10.98, 3.27, 1.1], [10.73, 10.37, 1.08], [12.31, 5.12, 9.01], [9.79, 10.55, 4.88], [11.98, 2.89, 4.61], [5.46, 8.2, 3.57]], "Zr": [[2.96, 8.47, 10.68], [5.11, 10.37, 10.59], [3.84, 8.45, 1.35], [0.92, 7.29, 7.38], [8.67, 5.54, 1.25], [8.16, 6.43, 4.26], [10.59, 7.64, 8.72], [11.88, 0.38, 8.96], [8.39, 1.08, 4.66], [1.68, 10.09, 6.0], [4.32, 2.27, 7.33], [10.72, 5.11, 6.51], [7.77, 3.86, 5.98], [2.01, 2.72, 9.64], [3.97, 1.28, 12.16], [5.59, 10.9, 1.02], [2.64, 2.82, 4.82], [10.98, 0.64, 2.81], [8.34, 11.39, 2.37], [8.02, 6.43, 7.8]]}}, "density": {"method": "The volume that VASP's r²SCAN gave after the learned potential's quench.", "known_error": "Against 31 measured amorphous metals it was 3% high on average, and its root-mean-square error in a change was 9%.", "g_per_cm3": 7.39}, "resistivity": {"method": "Calculated by the Kubo–Greenwood formula, in r²SCAN without spin, by our plane-wave PAW DFT code, at 500 eV on a shifted 3×3×3 mesh. The formula's delta function is broadened to a half-width of 0.1 eV at 1/e of its height. The conductivity is averaged over the axes. The structure is VASP's relaxed one, with no thermal motion, so the temperature enters only by the Fermi function. Spin–orbit coupling, localisation beyond the cell, and a real sample's impurities, voids and surfaces are left out.", "known_error": "It narrowly missed our bar on 93 measured amorphous metals with under 40% of Mn, Fe and Co. It was about 10% low on average, and the root-mean-square error of the logarithm was 26% (32% among films), against 53% for one constant. By a split made afterwards, the 71 that are based on transition metals give 21% against 28%, with 83% of clearly different pairs in the right order, where our bar is 85%. All ten that measure over 300 µΩ cm came out at 0.4 to 0.7 of that. Only one of the 93 held nitrogen, and none was a boride or phosphide of an early transition metal.", "at_300_k_microohm_cm": 159.0, "at_other_broadenings_microohm_cm": {"0.05 eV": 157.0, "0.2 eV": 156.0, "0.4 eV": 151.0}, "notes_on_the_results": {"cautions": ["Among the checked alloys that were calculated at 100 to 200 µΩ cm, one constant did as well as this method (22%), so a small difference from another such alloy may not be real."]}}, "density_of_states": {"method": "Our sums over the same levels, in r²SCAN without spin, by our plane-wave PAW DFT code, each broadened by exp(−x²/s²) with s = 0.15 eV, and counting both spins.", "known_error": "It wasn't checked against measurements. A measured Sommerfeld coefficient is larger than the bare one, by the electrons' coupling to vibrations and spins.", "at_the_fermi_level_per_ev_and_atom": 1.2}, "run_times": ["r²SCAN ground state and Kubo–Greenwood sums in our DFT code (100 atoms): 398 s on 16 vCPUs (AMD EPYC)."]}